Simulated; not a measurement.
{"formula": "PuSbO5", "space_group": "C2/c", "property": "relaxed structure and formation energy", "method": {"name": "r²SCAN+U (U = 1 eV on Pu)", "program": "dft", "known_error": "On 18 oxides and halides of Np and Pu in our tests, each left out of the fit of its elements' energies, it missed measured formation enthalpies by 0.04 eV per atom on average, but, partly against estimated enthalpies, it put some halides 0.05 to 0.27 too low."}, "notes": ["A learned potential took the relaxation's first steps, and DFT finished it. No distortion of lower symmetry was looked for, except any that an order of spins or orbitals brings, so the crystal may be unstable against one.", "The values with spin–orbit coupling rest on a further run, with no atom moved and the spins started along c. All the others leave it out.", "The hull is built from a list of measured and predicted phases of these elements, in the same method. Most of those were relaxed by a learned potential and then loosely by DFT, which in a few left the potential's cell as it was.", "The energies of the metals with a U, and of O₂, F₂ and Cl₂, each have a shift that is fitted to measured formation enthalpies.", "The density takes Pu's mass number as 244.", "A label such as O1 counts that element's sites, in the structure's order.", "The formation energy is relative to Pu's fitted energy, rhombohedral Sb and O₂'s fitted energy.", "Our list of phases has no other structure of this formula, so none was compared.", "The moments on plutonium are the spins alone, without the orbital moment, which opposes the spin and is usually as large or larger. The real moments on plutonium, and their order, may be quite different, or they may vanish.", "Plutonium has no stable isotope, so this crystal is radioactive.", "The formation energy isn't corrected for spin–orbit coupling.", "In our tests on NpO₂ and PuO₂, the gap in r²SCAN+U was 0.9 to 1.4 eV too narrow (against the measured gaps in McCleskey et al., J. Appl. Phys. 113, 013515, 2013).", "With spin–orbit coupling a gap in r²SCAN+U is usually too narrow, so it needn't be nearer the real one than the gap without.", "r²SCAN+U can choose the wrong magnetic order, or give one to a crystal that really has none."], "caution": "Some of these results are doubtful; see the notes after them.", "values": {"formation_energy_eV_per_atom": -2.298, "energy_above_hull_meV_per_atom": 10, "band_gap_eV": 1.79, "gap_is_direct": false, "least_direct_gap_eV": 1.9, "density_g_per_cm3": 7.64, "volume_Å3_per_atom": 13.85, "magnetic_order": "antiferromagnetic", "kind_of_order_is_decided_in_this_method": true, "net_moment_μB_per_formula_unit": 0.0, "band_gap_with_spin_orbit_eV": 1.61, "dimensions_of_bonding": 3, "is_polar": false, "nearest_neighbours_Å": {"Pu–O": 1.92, "Sb–O": 1.93}, "neighbours": {"Pu": "7 O (2 at 1.92 and 5 at 2.27 to 2.47 Å, the nearest two 177° apart) [distorted PuO₇ pentagonal bipyramid]", "Sb": "6 O (2 at 1.93, 2 at 1.97 and 2 at 2.03 Å) [SbO₆ octahedron, angles 82 to 98°]", "O1": "2 Sb at 1.97 Å (149° apart) and 1 Pu at 2.47 Å", "O2": "1 Sb at 1.93 Å and 2 Pu at 2.27 and 2.41 Å", "O3": "1 Pu at 1.92 Å and 1 Sb at 2.03 Å"}, "shortest_distances_of_other_pairs_Å": {"Pu–Sb": 3.55, "Sb–Sb": 3.8, "Pu–Pu": 3.83}, "lowest_mixture_of_other_formulas": [{"formula": "Sb2O5", "space_group": "C2/c", "share_of_atoms": 0.5, "formation_energy_eV_per_atom": -1.521}, {"formula": "PuO2", "space_group": "Fm-3m", "share_of_atoms": 0.429, "formation_energy_eV_per_atom": -3.613, "structure_is_from": "the Materials Project"}, {"formula": "O2", "share_of_atoms": 0.071}], "energy_above_that_mixture_meV_per_atom": 10}, "structure": {"cell": {"a": 8.74, "b": 6.455, "c": 7.609, "beta": 115.37}, "sites": [["Pu", "4e", 0, 0.4638, 0.25], ["Sb", "4a", 0, 0, 0], ["O", "4e", 0, 0.0804, 0.25], ["O", "8f", 0.0131, 0.2955, 0.9743], ["O", "8f", 0.2437, 0.4706, 0.3687]], "relaxed_in": "r²SCAN+U (U = 1 eV on Pu)", "before_relaxation": {"source": "a guess, made by putting other elements into another crystal's structure, and relaxing or resizing it with learned potentials", "space_group": "C2/c", "cell": {"a": 8.754, "b": 6.482, "c": 7.56, "beta": 115.45}, "sites": [["Pu", "4e", 0, 0.4642, 0.25], ["Sb", "4a", 0, 0, 0], ["O", "4e", 0, 0.0846, 0.25], ["O", "8f", 0.0117, 0.296, 0.9699], ["O", "8f", 0.2449, 0.471, 0.3689]]}}, "notes_on_the_results": {"notes": ["Through its 7 O, Pu shares edges with 2 Pu and 2 Sb, and corners with 4 Sb. Through its 6 O, Sb shares edges with 2 Pu, and corners with 4 Pu and 2 Sb (Sb–O–Sb 149°).", "The relaxed crystal is itself among the listed phases, one built by analogy with a form of PaSbO₅.", "An order of the f orbitals strains the crystal by up to 0.2% and shifts atoms by up to 0.03 Å, which is averaged out in the structure that is given.", "Occupations of the f shells' natural orbitals, out of 1 for each spin, with U = 1 eV on Pu: Pu, majority 0.99 × 3, 0.49, 0.26, 0.25, 0.10 and minority 0.26, 0.16 × 2, 0.08, 0.04, 0.03, 0.01. These 5f orbitals are found without spin–orbit coupling, which would mix them, so the real states are combinations of them.", "The electrons with a U may settle in several states, and this is the lowest that a search found in this cell. The orbitals with a U have less symmetry than the starting structure, and the atoms were free to follow.", "The band gap is indirect, from a point near k = (0.23, 0.01, −0.5) to a point near k = (0.59, 0.04, −0.07). The least direct gap lies at a point near k = (0.56, 0.03, 0.02). Here k is in the reciprocal axes of the conventional cell."]}, "run_times": {"relaxation_and_ground_state": ["The learned potential PET-OMat, first guess at the structure, which DFT may not use (14 atoms): 10 s on 4 vCPUs (Intel Xeon).", "r²SCAN+U single point, 10 runs (14 atoms): from 32 s (40 k-points, light settings) to 2.4 min (63 k-points, spin-polarised) on 4 vCPUs (Intel Xeon), summing to 12 min.", "r²SCAN+U single point, 17 runs (spin-polarised): from 10 s (28 atoms, 20 k-points, light settings) to 48 s (28 atoms, 24 k-points, light settings) on 16 vCPUs, summing to 8.6 min.", "r²SCAN+U search for the lowest filling of the orbitals, 3 runs (14 atoms, spin-polarised, light settings): from 46 s (18 k-points) to 3.6 min (16 k-points) on 4 vCPUs (Intel Xeon), summing to 6.7 min.", "r²SCAN+U relaxation, 5 runs (14 atoms, spin-polarised): from 85 s (63 k-points, 8 steps) to 9.0 min (216 k-points, 4 steps) on 16 vCPUs, summing to 19 min.", "r²SCAN+U single point with band energies, 4 runs (14 atoms, spin-polarised): from 56 s (40 k-points, bands at 17 k-points) to 3.9 min (216 k-points, bands at 196 k-points) on 16 vCPUs, summing to 7.2 min.", "r²SCAN+U+SOC single point with band energies, 2 runs (14 atoms, 40 k-points): 5.2 min (bands at 17 k-points) and 19 min (with a search for the band edges over many further k-points) on 16 vCPUs (Intel Xeon).", "Together these used 17 vCPU-hours."]}}